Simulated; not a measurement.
{"formula": "Cs2NaRhI6", "space_group": "Fm-3m", "property": "spin–orbit splittings at the band edges", "method": {"name": "r²SCAN with spin–orbit coupling", "program": "dft", "known_error": "In our tests on 11 semiconductors with no atom heavier than tellurium, r²SCAN's split-off energies were typically 5% under the measured ones (in Carrier and Wei, arXiv:cond-mat/0403409), while its gaps are usually too narrow, and its spin splittings have had only one test against measurement (Sakano et al., arXiv:1205.3005)."}, "notes": ["The bands, and so the gap, were made self-consistent with spin–orbit coupling, with no atom moved.", "The crystal has an inversion, which with time reversal keeps every level twofold, so no band's spins are split.", "The remaining notes are on the crystal's structure and ground state.", "With spin–orbit coupling a gap in r²SCAN+rVV10 is usually too narrow, so it needn't be nearer the real one than the gap without."], "caution": "Some of these results are doubtful; see the notes after them.", "values": {"r²SCAN_gap_without_the_coupling_eV": 0.85, "r²SCAN_gap_with_the_coupling_eV": 0.7, "valence_top_at": "Γ", "conduction_bottom_at": "X", "valence_spin_splitting_meV": 0, "valence_spin_splitting_coefficient_α_eV_Å": 0, "conduction_spin_splitting_meV": 0, "conduction_spin_splitting_coefficient_α_eV_Å": 0}, "structure": {"cell": {"a": 11.565}, "sites": [["Cs", "8c", 0.25, 0.25, 0.25], ["Na", "4a", 0, 0, 0], ["Rh", "4b", 0.5, 0.5, 0.5], ["I", "24e", 0.2673, 0, 0]], "relaxed_in": "r²SCAN+rVV10", "starting_structure": "a calculated one from the Alexandria database"}, "ground_state": {"method": "r²SCAN+rVV10", "program": "dft", "energy_above_hull_meV_per_atom": 50, "magnetic_order": "none"}, "notes_on_the_results": {"notes": ["Without the coupling, the valence edge at Γ is a threefold level. With it, the second pair of levels there lies under 1 meV lower than the first, and the third 218 meV lower. The closest fit to one threefold level has a split-off energy of 218 meV. That doesn't count as a value, since without the coupling another level lies 381 meV lower, and the coupling here may be strong enough to mingle the two.", "Without the coupling, the conduction edge isn't a threefold level that lies clear of the other bands, so it gets no split-off energy.", "The remaining notes are on the crystal's structure and ground state.", "In our tests on compounds of Rh, Ir, Pd, Pt or Au with oxygen or a halogen, so narrow a gap in r²SCAN+rVV10 was typically 45 to 65% narrower than HSE06's, which may itself be too wide."]}, "run_times": {"this_property": ["r²SCAN single point, 2 runs (10 atoms): 10 s (3×3×3 k-mesh) and 11 s (5×5×5 k-mesh) on 4 vCPUs (Intel Xeon).", "r²SCAN single point with band energies, 3 runs (10 atoms, 4×4×4 k-mesh): from 13 s (bands at 12 k-points) to 22 s (bands at 33 k-points) on 4 vCPUs (Intel Xeon), summing to 48 s.", "r²SCAN+SOC single point with band energies (10 atoms, 4×4×4 k-mesh, with a search for the band edges over many further k-points): 39 s on 16 vCPUs (Intel Xeon).", "Together these used 15 vCPU-minutes."]}}